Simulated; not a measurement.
{"formula": "K2Sb(CO3)(PO4)", "space_group": "P2_1/m", "property": "lattice thermal conductivity", "of": {"temperature_K": 300}, "method": {"name": "the phonons' Boltzmann equation by relaxation times, with three-phonon and isotope scattering, and wave-like tunnelling between branches, on forces from r²SCAN", "program": "The DFT code and phono3py 4.13, with our own scripts for the force constants", "known_error": "In our tests near 300 K, some in PBEsol, crystals that were too anharmonic for this method or had imaginary modes came out at 0.3 to 4 times the measured value."}, "notes": ["The crystal is taken as perfectly ordered, and any mixing of its elements on one kind of site, as in a solid solution, would usually lower the conductivity, and greatly if their masses differ widely.", "An element's sites are numbered in the order in which the structure lists them.", "Wavevectors q are in the reciprocal axes of the conventional cell.", "The values leave out spin–orbit coupling.", "The remaining notes are on the crystal's structure and ground state.", "The gap in r²SCAN is typically 20 to 30% too narrow, by our tests."], "caution": "Some of these results are doubtful; see the notes after them.", "structure": {"cell": {"a": 6.225, "b": 6.831, "c": 9.77, "beta": 94.42}, "sites": [["K", "4f", 0.278, 0.0086, 0.2266], ["Sb", "2e", 0.1631, 0.25, 0.6183], ["C", "2e", 0.2419, 0.25, 0.8894], ["P", "2e", 0.7739, 0.25, 0.4025], ["O", "2e", 0.0542, 0.25, 0.8121], ["O", "2e", 0.2468, 0.25, 0.0158], ["O", "2e", 0.4072, 0.25, 0.8166], ["O", "2e", 0.5342, 0.25, 0.373], ["O", "2e", 0.8317, 0.25, 0.5643], ["O", "4f", 0.112, 0.5682, 0.6545]], "relaxed_in": "r²SCAN", "starting_structure": "a calculated one from the Materials Project"}, "values": {"conductivity_W_per_m_K": null}, "ground_state": {"method": "r²SCAN", "program": "dft", "energy_above_hull_meV_per_atom": 0, "magnetic_order": "none"}, "notes_on_the_results": {"notes": ["The conductivity isn't settled, since the fitted force constants give imaginary phonons, among them one of 15i cm⁻¹ at q = (1/2, 0, 1/2) (in the Brillouin zone of P2_1/m), with 53% of its kinetic energy on Sb, 23% on O (11% on O6) and 20% on K, so the crystal may be unstable at 0 K in this method, though the error from the fit or the k-points can be as large in a soft mode.", "With the imaginary modes simply left out, phono3py gives 1.2 W/(m K) at 300 K, as a mean over directions, with principal values from 0.70 to 1.8. That is by relaxation times and tunnelling, and without four-phonon scattering. It may be far off, and counts as no value. In our test in DFT, five real crystals with modes of up to 110i cm⁻¹ came out at 0.3 to 1.9 times their measured conductivities.", "In its harmonic spectrum, by frozen waves, a mode at Γ or on the zone's boundary is too soft, beside the calculation's noise, to be sure of its frequency or that it's real."]}, "run_times": {"this_property": ["Drawing of randomly displaced supercells: 2 s on 4 vCPUs (Intel Xeon).", "r²SCAN single point, 70 runs: from 5 s (72 atoms, 4 k-points) to 59 s (120 atoms, 4 k-points) on 16 vCPUs, summing to 22 min.", "r²SCAN single point, 4 runs (72 atoms, 2 k-points): 28 to 31 s each on 4 vCPUs (Intel Xeon), summing to 1.9 min.", "r²SCAN DFPT permittivity and Born charges with their ground state (24 atoms, 24 k-points, further k-points of its own for the field's response): 47 s on 16 vCPUs (Intel Xeon).", "phono3py, harmonic phonons, after a fit of force constants to given forces (24 atoms, 245 q-points): 4.5 min on 16 vCPUs (AMD EPYC).", "phono3py, phonon Boltzmann transport by relaxation times with three-phonon scattering, after a fit of force constants to given forces (24 atoms, 245 q-points): 7.6 min on 16 vCPUs (AMD EPYC).", "Together these used 9.5 vCPU-hours."]}}